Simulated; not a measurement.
{"formula": "Si3N4", "space_group": "P6_3/m", "property": "Bader charges", "method": {"name": "r²SCAN, with Bader's analysis of the density", "program": "our DFT code", "known_error": "In our tests on over 100 crystals, our DFT code's and VASP's mean charges of an element differed by 0.01 e in the median, and by about 0.3 e at most, in perchlorates, where our DFT code's match a calculation with all the electrons."}, "notes": ["A Bader charge is not an oxidation state: in a salt it's usually smaller, and in an alloy it also counts how the atoms share the space.", "Our own script averages the atoms' charges, and gives any maximum of the density on a bond between two like atoms of a non-metal or metalloid to those atoms.", "The remaining notes are on the crystal's structure and ground state.", "The gap in r²SCAN is typically 20 to 30% too narrow, by our tests."], "structure": {"cell": {"a": 7.606, "c": 2.906}, "sites": [["Si", "6h", 0.1754, 0.406, 0.25], ["N", "2c", "1/3", "2/3", 0.25], ["N", "6h", 0.3303, 0.2991, 0.25]], "relaxed_in": "r²SCAN", "starting_structure": "a measured one from the Crystallography Open Database"}, "values": {"mean_charges_e": {"Si": 3.21, "N": -2.41}, "mean_basin_volumes_Å3": {"Si": 3.1, "N": 15.8}}, "ground_state": {"method": "r²SCAN", "program": "our DFT code", "energy_above_hull_meV_per_atom": 0, "magnetic_order": "none"}, "run_times": {"this_property": ["Our DFT code, r²SCAN single point with Bader charges (14 atoms, 325 k-points): 13 s on 4 vCPUs (AMD EPYC)."]}}